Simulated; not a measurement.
{"material": "amorphous Si₆₂B₂₇Ba₁₁ oxynitride with 19% N", "nominal_atomic_percent": {"B": 10.37, "Ba": 4.23, "N": 11.7, "O": 49.88, "Si": 23.82}, "how_its_cells_were_made": "The learned potential PET-MAD-S 1.6 cooled 6 melts of about 99 atoms (starting temperature 4000 to 4400 K) at 110 to 120 K/ps, with its pressure corrected to DFT's, to 45% of their starting temperature, and then to 300 K in a few ps. VASP, in r²SCAN+rVV10 without spin, then relaxed each glass's atoms and volume at 0 K. Springs kept the hot anions from pairing. So fast a quench leaves more disorder than a real glass has, and the composition may really crystallise or unmix.", "caution": "Some of these results are doubtful; see the notes after them.", "cell": "Number 6 of 6. One cell's values scatter about the glass's.", "atoms_in_the_cell": {"B": 10, "Ba": 4, "N": 12, "O": 49, "Si": 24}, "structure": {"method": "A learned potential's quench, last relaxed in r²SCAN+rVV10 by our DFT code.", "cubic_cell_side_angstrom": 11.361, "positions_angstrom": {"B": [[4.68, 1.75, 10.91], [0.7, 0.88, 1.82], [8.53, 3.88, 10.05], [0.37, 5.27, 5.96], [1.03, 2.12, 8.53], [2.95, 4.72, 2.91], [2.52, 7.6, 2.24], [4.04, 7.77, 7.38], [8.85, 0.35, 1.63], [1.57, 6.35, 4.24]], "Ba": [[6.07, 2.13, 5.13], [10.45, 0.6, 5.37], [9.62, 7.63, 6.09], [2.23, 10.09, 4.37]], "N": [[0.58, 6.42, 5.18], [6.12, 7.44, 1.29], [4.22, 9.13, 6.84], [4.61, 6.9, 6.33], [3.79, 0.64, 10.95], [6.28, 11.02, 7.04], [6.79, 6.69, 9.98], [5.03, 5.1, 8.38], [8.71, 10.4, 6.81], [4.24, 5.89, 10.94], [3.71, 4.31, 1.97], [1.46, 0.91, 9.19]], "O": [[10.55, 3.05, 3.91], [10.98, 6.86, 11.1], [4.82, 9.23, 11.22], [1.2, 1.9, 7.15], [7.04, 10.7, 4.36], [8.57, 2.64, 10.6], [9.36, 3.81, 1.73], [6.04, 1.59, 10.72], [2.38, 5.11, 9.22], [3.59, 8.4, 1.99], [10.93, 5.87, 2.18], [10.95, 8.47, 1.88], [0.58, 3.3, 9.01], [10.46, 4.65, 6.06], [1.14, 10.68, 6.64], [5.3, 4.34, 5.6], [4.54, 0.15, 4.05], [0.8, 0.36, 3.04], [4.92, 10.42, 9.09], [10.28, 9.5, 4.27], [2.15, 5.1, 3.86], [6.09, 4.74, 0.63], [4.98, 8.92, 4.22], [9.56, 10.59, 1.85], [5.74, 10.02, 2.1], [11.25, 5.84, 8.69], [1.74, 7.11, 1.24], [1.26, 0.33, 0.67], [11.31, 2.03, 1.53], [3.6, 7.39, 8.61], [8.49, 2.9, 5.46], [8.08, 0.45, 0.52], [7.93, 0.51, 9.22], [8.43, 6.2, 1.49], [7.53, 4.16, 9.17], [9.02, 5.2, 3.94], [2.15, 7.46, 3.56], [8.29, 8.42, 0.05], [7.02, 5.86, 7.18], [3.51, 0.38, 7.28], [1.33, 4.78, 6.83], [8.4, 8.47, 2.73], [8.96, 1.37, 2.57], [2.46, 10.1, 10.27], [9.23, 7.29, 9.18], [9.48, 4.83, 10.36], [4.18, 3.03, 11.02], [7.51, 9.28, 9.02], [6.87, 8.58, 5.88]], "Si": [[7.62, 1.32, 10.6], [0.11, 7.08, 1.25], [7.67, 10.68, 8.16], [5.56, 10.38, 3.66], [4.46, 4.38, 0.5], [9.42, 5.29, 2.36], [4.06, 10.38, 10.42], [1.88, 0.4, 7.53], [9.54, 3.94, 4.91], [9.85, 9.29, 2.76], [2.08, 0.31, 10.67], [1.06, 4.74, 8.42], [10.22, 6.18, 9.87], [3.8, 5.88, 9.29], [5.87, 6.27, 0.03], [10.08, 2.56, 2.42], [7.81, 7.7, 1.44], [5.04, 8.75, 1.36], [7.92, 7.99, 9.89], [5.41, 5.43, 6.69], [6.67, 5.46, 8.74], [5.25, 8.32, 5.7], [7.31, 10.19, 5.9], [4.68, 10.62, 7.52]]}}, "density": {"method": "The volume that VASP's r²SCAN+rVV10 gave after the learned potential's quench.", "known_error": "It was 4% from the measured density (root mean square) in 45 oxide glasses and dense films.", "g_per_cm3": 2.59}, "thermal_conductivity": {"method": "Calculated by the harmonic theory of Allen and Feldman, in r²SCAN+rVV10 without spin, by our plane-wave PAW DFT code. That relaxed the cell's atoms again at its volume, to 0.003 eV/Å, and found its force constants by perturbation theory, at 500 eV and Γ. They were interpolated to 4×4×4 wavevectors, with the long-ranged forces of the Born charges. A mode's diffusivity sums its couplings to the others by the heat flux, and we gave that sum's delta function a Gaussian's standard deviation of 1.6 meV, which is four spacings of the lower half of the modes. The modes have Bose–Einstein statistics, and the structure is frozen at every temperature. Anharmonicity, the long free paths of sound waves, any electrons' heat and a film's interfaces are left out.", "known_error": "It usually reads low, and it failed its check on films. For about 55 bulk oxide glasses at room temperature, it gave a median 0.8 of the measured value, and 0.65 to 1.1 for eight in ten. About a quarter of those were measured as diffusivities, which we multiplied by our own heat capacities. For 19 oxide and nitride films the median was 0.8 too, but that range was 0.5 to 1.6, and it predicted the changes between one laboratory's films no better than assuming none. In–Zn and In–Ga–Zn oxides read 0.45 to 0.75, and no oxide of Hf or Zr could be checked. Other temperatures are nearly unchecked, and the cold values can be much lower still, as Si₃N₄'s was at 100 K.", "at_300_k_w_per_m_k": 0.611, "along_x_y_and_z_at_300_k_w_per_m_k": [0.539, 0.766, 0.528], "by_temperature_w_per_m_k": {"100 K": 0.306, "150 K": 0.418, "200 K": 0.501, "250 K": 0.563, "300 K": 0.611, "400 K": 0.68, "500 K": 0.724, "600 K": 0.753}}, "dielectric_response": {"method": "Perturbation theory in r²SCAN+rVV10 by our DFT code, on a shifted 2×2×2 mesh, with the ions' part from the harmonic modes at Γ. One soft mode can dominate that part in a cell.", "known_error": "These weren't themselves checked against measurements. In 356 oxide cells both constants were a median 2% above those of a method in VASP, whose static constant erred by about 25% against measured oxides. That one was 1.6 to 1.8 times too high for five of nine films with much La or Zr, and only 0.4 to 0.6 of the four highest measured constants, those of Nb₂O₅, SrTa₂O₆, LaLuO₃ and a bismuth borate.", "electronic_dielectric_constant": 2.45, "static_dielectric_constant": 5.59, "mean_born_charges_e": {"B": 2.14, "Ba": 2.59, "N": -1.92, "O": -1.68, "Si": 3.07}}, "notes_on_the_results": {"caution": ["In this cell, as last relaxed in r²SCAN+rVV10 by our DFT code, boron has only two neighbours within 2 Å at 1 of 10 sites. The learned potential's fast quench often leaves such atoms, which a real glass needn't have. In r²SCAN+rVV10, cells with them typically have a harmonic mode at 1,800 to 2,100 cm⁻¹, which cells without them lack."]}, "run_times": ["r²SCAN+rVV10 relaxation, perturbation theory with a field and Allen–Feldman sums in our DFT code (99 atoms): 430 s on 16 vCPUs (AMD EPYC)."]}